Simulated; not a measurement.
{"formula": "C10H8N2O4S", "space_group": "P-1", "property": "effective masses", "method": {"name": "r²SCAN+rVV10 without spin–orbit coupling or phonons, as the bare bands' conductivity masses, averaged over each edge's carriers at 300 K", "program": "The DFT code and BoltzTraP2 26.3.1"}, "notes": ["A carrier's mass is the harmonic mean over directions.", "The distance to the next band is the least at one k-point, among the states within 0.1 eV of the edge.", "A density-of-states mass gives the effective density of states at 300 K, and can lie under the conductivity mass where a band isn't parabolic.", "Values are capped at 50 mₑ. A heavier mass is only rough, and the interpolation's noise can make it far too light.", "Coordinates of k are in the reciprocal axes of the conventional cell.", "The remaining notes are on the crystal's structure and ground state.", "In a crystal of molecules, the gap in r²SCAN+rVV10 was typically 35 to 45% narrower than by G₀W₀ in our tests."], "caution": "Some of these results are doubtful; see the notes after them.", "structure": {"cell": {"a": 5.999, "b": 6.955, "c": 13.151, "alpha": 78.37, "beta": 81.15, "gamma": 69.71}, "sites": [["C", "2i", 0.0217, 0.0308, 0.2696], ["C", "2i", 0.0474, 0.215, 0.5842], ["C", "2i", 0.115, 0.0904, 0.6776], ["C", "2i", 0.2229, 0.0252, 0.3117], ["C", "2i", 0.2331, 0.6512, 0.0995], ["C", "2i", 0.2472, 0.545, 0.2023], ["C", "2i", 0.2819, 0.899, 0.4056], ["C", "2i", 0.4369, 0.7025, 0.0638], ["C", "2i", 0.4608, 0.5808, 0.6531], ["C", "2i", 0.4575, 0.5215, 0.2417], ["H", "2i", 0.0269, 0.8725, 0.8044], ["H", "2i", 0.0864, 0.6892, 0.0523], ["H", "2i", 0.1456, 0.3122, 0.5381], ["H", "2i", 0.1095, 0.489, 0.2483], ["H", "2i", 0.1999, 0.6855, 0.5282], ["H", "2i", 0.2698, 0.0914, 0.7098], ["H", "2i", 0.3323, 0.118, 0.2727], ["H", "2i", 0.433, 0.8845, 0.4457], ["O", "2i", 0.2723, 0.555, 0.6339], ["O", "2i", 0.3118, 0.1732, 0.0568], ["O", "2i", 0.3407, 0.8574, 0.8993], ["O", "2i", 0.4203, 0.3185, 0.405], ["N", "2i", 0.1474, 0.7833, 0.4546], ["N", "2i", 0.4905, 0.802, 0.9627], ["S", "2i", 0.3587, 0.3723, 0.8462]], "relaxed_in": "r²SCAN+rVV10", "starting_structure": "a measured one from the Crystallography Open Database"}, "values": {"electron_mass_mₑ": 9.1, "electron_masses_by_direction_mₑ": {"at 22° from the normal to the bc plane": 4.6, "at 19° from b": 15, "at 6° from the normal to the ab plane": 22}, "electron_density_of_states_mass_mₑ": 9.5, "effective_density_of_conduction_states_at_300_K_per_cm3": 7.4e+20, "conduction_bottom_at": "near k = (0.25, −0.25, 0.39)", "distance_to_the_next_conduction_band_eV": 0.0, "hole_mass_mₑ": 45, "hole_masses_by_direction_mₑ": {"at 11° from a": 22, "at 17° from the normal to the ac plane": "over 50", "at 19° from c": "over 50"}, "hole_density_of_states_mass_mₑ": 22, "effective_density_of_valence_states_at_300_K_per_cm3": 2.6e+21, "valence_top_at": "near k = (0.06, 0.31, −0.07)", "distance_to_the_next_valence_band_eV": 0.0}, "ground_state": {"method": "r²SCAN+rVV10", "program": "dft", "energy_above_hull_meV_per_atom": 364, "magnetic_order": "none"}, "notes_on_the_results": {"notes": ["Holes, whose edge lies at a point near k = (0.06, 0.31, −0.07): 21.8 mₑ at 11° from a, 79 at 17° from the normal to the ac plane and 110 at 19° from c, with a harmonic mean of 44.6. Their density-of-states mass, with all bands and valleys, is 21.8 mₑ. At the edge's own wavevector, the next band lies 0.02 eV lower. Among the states within 0.1 eV of the edge, that vertical distance falls to zero.", "HSE06 puts the valence top at zone-boundary point k = (0, 0.5, 0), so the holes' masses may differ from these.", "The remaining notes are on the crystal's structure and ground state.", "Its volume ends 8% smaller than in the measured structure from which it began. The calculation leaves out thermal and zero-point expansion."], "on_the_method": {"known_error": "We have no test on crystals of molecules or on bands as narrow as its electrons' and holes', whose masses depend strongly on the functional, and whose real carriers often hop as small polarons."}}, "run_times": {"this_property": ["r²SCAN+rVV10 single point with band energies, 6 runs (50 atoms, 24 k-points): from 13 s (bands at 2 k-points) to 86 s (bands at 320 k-points) on 16 vCPUs (Intel Xeon), summing to 4.6 min.", "BoltzTraP2, band interpolation and Boltzmann transport (50 atoms, 7 bands, 551 irreducible k-points): 7 s on 4 vCPUs (AMD EPYC).", "Together these used 74 vCPU-minutes."]}}